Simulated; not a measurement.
{"formula": "PuMn2Si2", "space_group": "I4/mmm", "property": "altermagnetism and spin splitting", "method": {"name": "r²SCAN", "program": "dft", "known_error": "Its classing of a given order agreed with a second analysis for all 137 antiferromagnets in our tests, so it is as sure as the calculated order and structure."}, "notes": ["The values leave out spin–orbit coupling.", "The remaining notes are on the crystal's structure and ground state.", "A partly filled 5f shell has several states in r²SCAN, and a calculation can end in one that is up to 0.1 eV per atom above the lowest, with another gap and another ranking of the magnetic orders. In our tests, r²SCAN's volumes for metals with moments on plutonium ran from 6% too small to 10% too large.", "The moments on plutonium are the spins alone, without the orbital moment, which opposes the spin and is usually as large or larger. The real moments on plutonium, and their order, may be quite different, and in many such metals they vanish. With five 5f electrons plutonium's real moment is about 1 μB at most, and with six it is zero, so a larger spin here doesn't mean a larger real moment.", "DFT can miss strong correlation in the 5f bands of plutonium, so the real states at the Fermi level may be quite different.", "r²SCAN can give a metal moments that are too large, or that the real one lacks, and can choose the wrong order.", "r²SCAN's large moments on Mn made several metals' volumes over 5% too large in our tests."], "caution": "The crystal's structure or ground state is in some doubt; see the notes after the results.", "structure": {"cell": {"a": 4.015, "c": 10.503}, "sites": [["Pu", "2a", 0, 0, 0], ["Mn", "4d", 0, 0.5, 0.25], ["Si", "4e", 0, 0, 0.3873]], "relaxed_in": "r²SCAN", "starting_structure": "a calculated one from the Materials Project"}, "values": {"is_altermagnet": false, "largest_spin_moment_within_a_sphere_μB": 4.88}, "ground_state": {"method": "r²SCAN", "program": "dft", "energy_above_hull_meV_per_atom": 0, "magnetic_order": "antiferromagnetic"}, "notes_on_the_results": {"notes": ["In the calculated order, spins are opposed in half of the Mn–Mn pairs at 2.84 Å and in 3/4 of the Mn–Pu pairs at 3.31 Å. The real crystal's pattern can be another.", "It isn't an altermagnet, since a translation takes one spin's atoms to the other's, which makes the two spins' bands the same at every k-point. None of the orders that were searched is one.", "The remaining notes are on the crystal's structure and ground state.", "In its magnetic order, a distortion strains the crystal by up to 2.2% and shifts atoms by up to 0.04 Å, which is averaged out in the structure that is given.", "Spin–orbit coupling takes the ground state's density of states at the Fermi level from 0.39 to 0.25 per eV per atom."]}}